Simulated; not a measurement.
{"material": "amorphous SiO₂/largely crystalline HfO₂ with an oxide layer of 50% Cs and 50% Gd", "family": "dipole layers between amorphous silica and largely crystalline hafnia", "design": {"dopant": "Gd", "codopant": "Cs", "share": 50}, "added_cations_1e14_per_cm2": {"Cs": 3.63, "Gd": 3.63}, "method": "Learned potentials made this structure. NEP89 quenched the two films, and PET-MAD relaxed them, and then, with every mass set to 25 u, melted the middle of the stack at 5000 K, held it at 3200 K for 4.5 ps, cooled it to 1400 K in 9 ps and then to 100 K, and relaxed it. r²SCAN in VASP at 420 eV (PAW, Γ point, dipole correction) then relaxed it for up to 12 steps, towards 0.12 eV/Å. Atoms tagged 0 stayed where the potentials put them, and those tagged 2 moved as one body. A threshold shift is the vacuum step of a blank, which is the same stack with a layer of HfO₂, less this stack's. The learned potential is poor for open 4f shells, so it melted Y in place of Gd, and only the DFT relaxation tells the two apart. There Gd is trivalent, with its 4f electrons held in the core, so their levels are left out of the gap. Our DFT code has no PAW file of Eu, Gd or Yb with 4f in the core, so VASP calculated these cells. The undoped ones are our DFT code's.", "check_against_measurements": "This method missed its check: for six elements, differences between mean shifts were 0.32 V off, where 0.25 was allowed and predicting no change gives 0.44. That supports a large change's direction, and not its size. The other quantities are unchecked. No measured shift was compared for Cs. Measured with Gd alone, in other stacks: about −0.35 V from a cap of unknown dose, though +0.11 V without the gate's silicon overlayer (Caraveo-Frescas et al., Applied Physics Letters, 2012).", "limits": "There is no silicon channel, gate metal or fixed charge, and the layer was put at the interface by hand. The potentials have no explicit long-range electrostatics. PET-MAD's energies favour large dipoles more than r²SCAN's do, so it probably exaggerates differences between layers. The slab's free faces can set its gap. The melt's height is fixed by an assumed volume for each oxide, which the added thickness mostly repeats.", "note": "This is one small glass. Its step scatters from glass to glass by 0.6 to 1.2 V, depending on the layer, so only the mean of many is a prediction. A state's shares are of its weight inside VASP's PAW spheres, and another division would give other shares.", "zero_of_the_shifts": "The blank only adds HfO₂ to HfO₂, which should shift nothing, yet its vacuum step lies 0.26 ± 0.05 V from that of the stack with no layer, for an unknown cause. So the zero of these shifts is unsure by about that much, and those from the blank were mostly more negative than the measured ones.", "threshold_shift_of_all_cells_V": {"mean": -1.103, "standard_error": 0.09, "cells": 126, "mean_from_the_stack_with_no_layer": -0.842}, "r2SCAN": {"vacuum_step_hafnia_less_silica_eV": 1.221, "slab_gap_eV": 2.345, "highest_filled_state_shares": {"Si": 0.0, "O": 0.91, "Hf": 0.08, "Gd": 0.01, "Cs": 0.01}, "lowest_empty_state_shares": {"Si": 0.38, "O": 0.55, "Hf": 0.0, "Gd": 0.06, "Cs": 0.0}, "threshold_shift_V": -2.469, "largest_force_left_eV_per_angstrom": 0.285, "dopants": {"Cs": {"effective_coordination_number": 6.08, "oxygen_bond_angstrom": 3.074, "share_of_its_oxygens_on_Si": 0.48, "share_of_its_oxygens_on_Hf": 0.71}, "Gd": {"effective_coordination_number": 4.62, "oxygen_bond_angstrom": 2.231, "share_of_its_oxygens_on_Si": 0.56, "share_of_its_oxygens_on_Hf": 0.56}}, "Si_O_Si_bridges": 41, "oxygens_on_one_Si": 13, "O_O_bonds": 0}, "structure_from_the_learned_potentials": {"cell_angstrom": [10.5, 10.5, 30.0], "elements": "Si O O O O O O Si O Si O O Si O Si Si O O O O O O O Si O Si Si Si O Si O O Si O Si O O O Si Si O O O O O O Si Si O O O O O O Si Si O O O O O Si Si O O O O Si O Si O Si Hf O O Hf O O Hf Hf Hf O O Hf O O Hf O O O O O O Hf Hf O O Hf O O O O O O O O Hf O O Hf O O Hf Hf O O Hf O O O O O O Hf O Hf O O O Hf O O O Hf Hf Hf Hf O O O O O Hf Hf Gd O O Cs O O Gd Gd O O O O Cs Cs Cs Gd", "tags": "1110101010101110100110010101011000111110100101100001110011010011010000012111122211122211212122121112111211122212212212112221211112122121212122221111111111111111", "positions_angstrom": [[5.864, 2.828, 15.05], [3.229, 10.35, 11.014], [7.483, 4.869, 10.605], [4.388, 4.452, 6.122], [1.981, 8.306, 12.052], [7.135, 4.186, 6.055], [2.078, 2.022, 12.03], [8.097, 5.47, 6.431], [7.138, 2.171, 14.27], [2.338, 1.19, 5.866], [6.469, 1.2, 9.872], [5.652, 2.505, 7.5], [5.109, 7.832, 9.666], [5.648, 6.609, 10.557], [6.93, 6.21, 11.414], [0.326, 8.301, 8.492], [9.251, 2.311, 11.351], [5.387, 7.601, 8.1], [7.51, 8.94, 7.033], [6.869, 0.224, 12.217], [0.709, 7.855, 14.17], [2.685, 3.723, 7.834], [7.8, 0.941, 7.624], [9.679, 2.614, 9.892], [9.202, 10.196, 5.478], [3.495, 2.045, 16.349], [0.176, 9.542, 5.809], [0.789, 9.012, 13.043], [9.549, 5.746, 5.73], [3.366, 1.487, 11.279], [8.281, 9.802, 10.233], [5.148, 8.707, 5.838], [6.307, 1.23, 8.271], [0.181, 9.492, 7.423], [2.547, 8.949, 10.646], [6.08, 6.189, 15.463], [9.641, 7.833, 9.486], [6.621, 5.725, 12.891], [7.504, 4.539, 9.014], [5.132, 10.328, 6.094], [6.62, 3.439, 16.338], [1.743, 5.409, 5.894], [5.978, 4.854, 8.336], [5.232, 3.996, 14.117], [0.517, 6.892, 7.701], [3.315, 2.027, 9.703], [5.47, 5.648, 14.098], [0.481, 6.482, 6.127], [0.49, 7.967, 5.342], [2.345, 2.781, 5.409], [3.814, 0.568, 5.549], [5.764, 9.183, 10.23], [1.39, 8.984, 9.518], [7.995, 7.41, 11.447], [2.765, 4.144, 6.264], [6.256, 7.944, 6.769], [8.375, 3.109, 9.051], [4.095, 6.339, 13.663], [8.501, 5.274, 8.006], [2.229, 2.045, 15.348], [6.557, 0.323, 5.431], [7.849, 10.387, 6.362], [6.813, 10.282, 10.706], [9.991, 8.896, 12.015], [1.267, 0.123, 5.237], [0.627, 2.561, 9.224], [5.297, 0.058, 7.72], [2.272, 2.344, 8.58], [1.971, 1.234, 7.45], [5.749, 4.013, 6.946], [7.004, 6.656, 6.151], [9.028, 8.491, 10.812], [9.935, 2.12, 24.328], [4.594, 0.224, 20.939], [9.952, 7.292, 20.385], [0.633, 5.768, 20.658], [8.408, 0.724, 16.997], [3.537, 3.869, 24.754], [2.095, 7.368, 23.233], [4.686, 5.617, 24.321], [8.506, 2.458, 16.113], [9.796, 9.842, 19.337], [3.971, 6.822, 17.483], [9.933, 5.619, 24.336], [5.935, 5.618, 22.736], [5.977, 0.367, 24.702], [0.517, 2.259, 20.627], [1.825, 3.868, 21.09], [8.786, 7.37, 24.763], [1.868, 9.021, 19.074], [8.789, 0.376, 24.763], [1.642, 0.397, 21.057], [8.786, 3.868, 24.758], [4.684, 9.115, 24.326], [0.543, 8.966, 20.574], [0.685, 9.113, 22.751], [7.115, 5.346, 18.884], [8.251, 3.634, 19.306], [9.88, 4.213, 20.334], [0.728, 3.871, 24.701], [6.865, 2.102, 18.988], [3.76, 3.541, 16.957], [9.13, 3.649, 17.518], [3.213, 9.116, 22.939], [7.119, 7.408, 21.127], [1.728, 5.848, 18.997], [3.234, 7.408, 19.191], [8.464, 2.121, 22.939], [0.729, 0.369, 24.701], [7.35, 7.37, 23.229], [4.303, 9.231, 19.016], [3.537, 7.367, 24.753], [9.936, 9.119, 24.338], [6.035, 5.761, 20.613], [8.464, 9.122, 22.952], [3.209, 5.618, 22.937], [8.131, 0.324, 19.012], [0.692, 2.118, 22.745], [6.904, 3.819, 21.079], [7.139, 0.326, 21.029], [0.683, 5.622, 22.749], [3.216, 2.116, 22.944], [5.978, 3.874, 24.701], [5.757, 1.922, 20.675], [3.538, 0.366, 24.757], [5.807, 9.059, 20.502], [1.54, 1.99, 18.993], [4.074, 2.267, 19.725], [4.534, 5.046, 19.472], [7.351, 0.371, 23.235], [1.956, 7.381, 21.146], [8.462, 5.621, 22.948], [5.977, 7.364, 24.697], [1.104, 2.316, 13.773], [7.348, 3.871, 23.229], [3.136, 0.401, 19.441], [4.684, 2.118, 24.333], [6.958, 9.243, 18.861], [5.938, 2.124, 22.751], [4.675, 7.322, 20.617], [0.727, 7.37, 24.711], [5.938, 9.114, 22.744], [2.099, 3.867, 23.228], [2.1, 0.367, 23.23], [5.383, 5.174, 17.347], [0.913, 10.498, 13.558], [1.235, 4.293, 13.584], [8.997, 7.174, 17.687], [4.753, 2.008, 11.869], [4.797, 1.679, 15.393], [6.816, 2.372, 12.128], [2.011, 6.203, 13.486], [3.549, 7.869, 9.995], [9.864, 2.19, 14.748], [3.385, 0.842, 17.413], [9.204, 1.857, 19.975], [8.238, 9.616, 14.389], [0.782, 10.18, 16.605], [5.02, 9.113, 16.207], [2.785, 3.863, 18.964]]}, "structure_after_r2SCAN": {"cell_angstrom": [10.5, 10.5, 30.0], "elements": "Si O O O O O O Si O Si O O Si O Si Si O O O O O O O Si O Si Si Si O Si O O Si O Si O O O Si Si O O O O O O Si Si O O O O O O Si Si O O O O O Si Si O O O O Si O Si O Si Hf O O Hf O O Hf Hf Hf O O Hf O O Hf O O O O O O Hf Hf O O Hf O O O O O O O O Hf O O Hf O O Hf Hf O O Hf O O O O O O Hf O Hf O O O Hf O O O Hf Hf Hf Hf O O O O O Hf Hf Gd O O Cs O O Gd Gd O O O O Cs Cs Cs Gd", "tags": "1110101010101110100110010101011000111110100101100001110011010011010000012111122211122211212122121112111211122212212212112221211112122121212122221111111111111111", "positions_angstrom": [[5.854, 2.614, 15.197], [3.191, 10.345, 11.02], [7.5, 4.914, 10.602], [4.388, 4.452, 6.122], [1.965, 8.278, 12.056], [7.135, 4.186, 6.055], [2.036, 1.958, 12.144], [8.097, 5.47, 6.431], [7.101, 1.856, 14.47], [2.338, 1.19, 5.866], [6.456, 1.201, 9.866], [5.652, 2.505, 7.5], [5.107, 7.837, 9.676], [5.623, 6.612, 10.58], [6.901, 6.205, 11.446], [0.326, 8.301, 8.492], [9.236, 2.271, 11.361], [5.387, 7.601, 8.1], [7.51, 8.94, 7.033], [6.875, 0.193, 12.23], [0.602, 7.726, 14.133], [2.685, 3.723, 7.834], [7.8, 0.941, 7.624], [9.671, 2.595, 9.908], [9.202, 10.196, 5.478], [3.411, 1.87, 16.494], [0.176, 9.542, 5.809], [0.755, 8.915, 13.052], [9.549, 5.746, 5.73], [3.308, 1.472, 11.334], [8.264, 9.802, 10.216], [5.148, 8.707, 5.838], [6.307, 1.23, 8.271], [0.181, 9.492, 7.423], [2.525, 8.939, 10.666], [5.969, 5.977, 15.525], [9.626, 7.84, 9.474], [6.58, 5.687, 12.91], [7.507, 4.542, 9.031], [5.132, 10.328, 6.094], [6.56, 3.256, 16.483], [1.743, 5.409, 5.894], [5.978, 4.854, 8.336], [5.436, 3.75, 14.083], [0.517, 6.892, 7.701], [3.252, 2.042, 9.755], [5.451, 5.435, 14.13], [0.481, 6.482, 6.127], [0.49, 7.967, 5.342], [2.345, 2.781, 5.409], [3.814, 0.568, 5.549], [5.766, 9.192, 10.215], [1.383, 8.974, 9.513], [7.967, 7.409, 11.454], [2.765, 4.144, 6.264], [6.256, 7.944, 6.769], [8.374, 3.116, 9.06], [4.009, 5.957, 13.662], [8.501, 5.274, 8.006], [2.16, 1.848, 15.464], [6.557, 0.323, 5.431], [7.849, 10.387, 6.362], [6.805, 10.299, 10.711], [9.982, 8.892, 11.988], [1.267, 0.123, 5.237], [0.612, 2.561, 9.206], [5.297, 0.058, 7.72], [2.272, 2.344, 8.58], [1.971, 1.234, 7.45], [5.749, 4.013, 6.946], [7.004, 6.656, 6.151], [8.999, 8.488, 10.809], [9.727, 1.906, 24.522], [4.422, 0.028, 21.13], [9.814, 7.086, 20.583], [0.479, 5.558, 20.86], [8.296, 0.54, 17.232], [3.329, 3.655, 24.948], [1.887, 7.154, 23.427], [4.478, 5.403, 24.515], [8.441, 2.244, 16.322], [9.631, 9.657, 19.591], [3.818, 6.667, 17.644], [9.725, 5.405, 24.53], [5.727, 5.404, 22.93], [5.769, 0.153, 24.896], [0.356, 2.05, 20.834], [1.649, 3.656, 21.277], [8.578, 7.156, 24.957], [1.696, 8.809, 19.259], [8.581, 0.162, 24.957], [1.494, 0.185, 21.257], [8.578, 3.654, 24.952], [4.476, 8.901, 24.52], [0.398, 8.752, 20.781], [0.477, 8.899, 22.945], [6.969, 5.148, 19.1], [8.086, 3.431, 19.526], [9.731, 4.018, 20.492], [0.52, 3.657, 24.895], [6.709, 1.897, 19.196], [3.648, 3.385, 17.064], [8.986, 3.43, 17.737], [3.005, 8.902, 23.133], [6.925, 7.197, 21.322], [1.57, 5.668, 19.19], [3.065, 7.209, 19.377], [8.256, 1.906, 23.133], [0.521, 0.155, 24.895], [7.142, 7.156, 23.423], [4.13, 9.038, 19.222], [3.329, 7.153, 24.947], [9.728, 8.905, 24.532], [5.86, 5.56, 20.821], [8.256, 8.908, 23.146], [3.001, 5.404, 23.132], [7.977, 0.134, 19.263], [0.484, 1.904, 22.939], [6.727, 3.61, 21.269], [6.958, 0.126, 21.227], [0.475, 5.408, 22.943], [3.008, 1.902, 23.138], [5.77, 3.66, 24.895], [5.593, 1.72, 20.88], [3.33, 0.152, 24.951], [5.626, 8.855, 20.715], [1.371, 1.741, 19.201], [3.922, 2.066, 19.92], [4.368, 4.863, 19.643], [7.143, 0.156, 23.429], [1.799, 7.173, 21.338], [8.254, 5.407, 23.142], [5.769, 7.15, 24.891], [1.009, 2.103, 13.929], [7.14, 3.657, 23.423], [2.982, 0.212, 19.654], [4.476, 1.904, 24.528], [6.796, 9.062, 19.083], [5.73, 1.91, 22.945], [4.513, 7.119, 20.779], [0.519, 7.156, 24.905], [5.73, 8.9, 22.938], [1.891, 3.653, 23.422], [1.892, 0.152, 23.424], [5.276, 5.031, 17.536], [0.883, 10.386, 13.62], [1.068, 4.09, 13.768], [8.849, 7.019, 17.94], [4.726, 1.957, 11.88], [4.713, 1.537, 15.522], [6.773, 2.357, 12.335], [1.886, 5.975, 13.649], [3.543, 7.901, 9.966], [9.8, 1.968, 14.931], [3.285, 0.7, 17.589], [9.031, 1.673, 20.21], [8.167, 9.45, 14.481], [0.673, 9.992, 16.811], [5.054, 9.013, 16.553], [2.612, 3.655, 19.114]]}, "run_times": ["melt and quench of 2 cells with the learned potential PET-MAD, 64 runs (160 atoms): 2,176 to 5,678 s each on 4 vCPUs (AMD EPYC, Intel Xeon).", "r²SCAN relaxation in VASP, 126 runs (160 atoms): 1,190 to 7,216 s each on 16 vCPUs (AMD EPYC, Intel Xeon).", "HSE06 single point in VASP, 4 runs (160 atoms): 1,273 to 1,780 s each on 16 vCPUs (AMD EPYC, Intel Xeon)."]}